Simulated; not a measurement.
{"series": "Ions by the loss of X from B(SMe)X2, in the gas", "what_changes": "the ligand X", "about": "These values are gathered from the members' own records, and the series may have further members that aren't given here. A pair of members is compared in the methods that have both. The methods disagree on it if two put it in opposite orders, each by more than any stated margin, and it's otherwise too close to tell if one is within that margin. Signs are counted likewise. A percentage is null where the mean size is within the margin. Agreement between methods doesn't show that they're right.", "quantities": [{"quantity": "the threshold at 0 K of dissociative attachment, with the electron on what is lost, in eV", "methods_and_checks": ["A threshold is the least energy that an electron has to bring for the parts at rest, with no barrier or resonance calculated, and a negative one means that the step gives out energy. Single points in PySCF, in a triple-zeta basis with diffuse functions (quadruple zeta for CCSD(T)), on ωB97X-D3(BJ) structures, with a shared spin–orbit shift and, unless the value is vertical, zero-point energy. A member may never have been made. Each ion has the lowest form that any start reached. Other isomers weren't searched for, and may lie lower. Thresholds of attachment aren't checked against measurements."], "members": [{"member": "e⁻ + BH2(SMe) → BH(SMe) + H⁻ (X = H)", "ωB97M-V": 3.69, "PBE0-D3(BJ)": 3.64, "r²SCAN-D4": 3.5, "B2GP-PLYP-D3(BJ)": 3.82, "CCSD(T)": 3.67}, {"member": "e⁻ + BMe2(SMe) → BMe(SMe) + CH3⁻ (X = Me)", "ωB97M-V": 4.34, "PBE0-D3(BJ)": 4.27, "r²SCAN-D4": 4.09, "B2GP-PLYP-D3(BJ)": 4.27, "CCSD(T)": 4.25}, {"member": "e⁻ + BCl2(SMe) → BCl(SMe) + Cl⁻ (X = Cl)", "ωB97M-V": 1.56, "PBE0-D3(BJ)": 1.46, "r²SCAN-D4": 1.33, "B2GP-PLYP-D3(BJ)": 1.48, "CCSD(T)": 1.5}], "agreement": {"margin": 0.05, "all methods": {"on_each_member's_sign": {"agree": 3, "disagree": 0}, "on_each_pair's_order": {"agree": 3, "disagree": 0}}, "PBE0-D3(BJ) against ωB97M-V": {"on_each_member's_sign": {"agree": 3, "disagree": 0}, "on_each_pair's_order": {"agree": 3, "disagree": 0}, "mean_difference": -0.0733, "mean_absolute_difference_as_percent_of_the_mean_size": 2.3, "mean_absolute_difference_in_changes_between_members_as_percent_of_their_mean_size": 1.8}, "r²SCAN-D4 against ωB97M-V": {"on_each_member's_sign": {"agree": 3, "disagree": 0}, "on_each_pair's_order": {"agree": 3, "disagree": 0}, "mean_difference": -0.223, "mean_absolute_difference_as_percent_of_the_mean_size": 7.0, "mean_absolute_difference_in_changes_between_members_as_percent_of_their_mean_size": 2.2}, "B2GP-PLYP-D3(BJ) against ωB97M-V": {"on_each_member's_sign": {"agree": 3, "disagree": 0}, "on_each_pair's_order": {"agree": 3, "disagree": 0}, "mean_difference": -0.00667, "mean_absolute_difference_as_percent_of_the_mean_size": 2.9, "mean_absolute_difference_in_changes_between_members_as_percent_of_their_mean_size": 7.6}, "CCSD(T) against ωB97M-V": {"on_each_member's_sign": {"agree": 3, "disagree": 0}, "on_each_pair's_order": {"agree": 3, "disagree": 0}, "mean_difference": -0.0567, "mean_absolute_difference_as_percent_of_the_mean_size": 1.8, "mean_absolute_difference_in_changes_between_members_as_percent_of_their_mean_size": 2.5}}}, {"quantity": "the threshold at 0 K of dissociative ionisation, in eV", "methods_and_checks": ["A threshold is the least energy that an electron has to bring for the parts at rest, with no barrier or resonance calculated, and a negative one means that the step gives out energy. Single points in PySCF, in a triple-zeta basis with diffuse functions (quadruple zeta for CCSD(T)), on ωB97X-D3(BJ) structures, with a shared spin–orbit shift and, unless the value is vertical, zero-point energy. A member may never have been made. Each ion has the lowest form that any start reached. Other isomers weren't searched for, and may lie lower. The check that follows covers only the members that are marked as within it. On 16 measured thresholds of dissociative ionisation (of halomethanes, three hydrides and three carbonyls), ωB97M-V is off by a mean of 0.25 eV (2.1%), which passes the limit of 3% that was set beforehand, as do its trends."], "members": [{"member": "e⁻ + BH2(SMe) → BH(SMe)⁺ + H + 2 e⁻ (X = H)", "ωB97M-V": 11.47, "PBE0-D3(BJ)": 11.5, "r²SCAN-D4": 11.51, "B2GP-PLYP-D3(BJ)": 11.42, "CCSD(T)": 11.53}, {"member": "e⁻ + BMe2(SMe) → BMe(SMe)⁺ + CH3 + 2 e⁻ (X = Me)", "ωB97M-V": 10.62, "PBE0-D3(BJ)": 10.64, "r²SCAN-D4": 10.45, "B2GP-PLYP-D3(BJ)": 10.55, "CCSD(T)": 10.69}, {"member": "e⁻ + BCl2(SMe) → BCl(SMe)⁺ + Cl + 2 e⁻ (X = Cl)", "ωB97M-V": 11.89, "PBE0-D3(BJ)": 11.95, "r²SCAN-D4": 11.91, "B2GP-PLYP-D3(BJ)": 11.81, "CCSD(T)": 11.91}], "agreement": {"margin": 0.05, "all methods": {"on_each_member's_sign": {"agree": 3, "disagree": 0}, "on_each_pair's_order": {"agree": 3, "disagree": 0}}, "PBE0-D3(BJ) against ωB97M-V": {"on_each_member's_sign": {"agree": 3, "disagree": 0}, "on_each_pair's_order": {"agree": 3, "disagree": 0}, "mean_difference": 0.0367, "mean_absolute_difference_as_percent_of_the_mean_size": 0.3, "mean_absolute_difference_in_changes_between_members_as_percent_of_their_mean_size": 3.1}, "r²SCAN-D4 against ωB97M-V": {"on_each_member's_sign": {"agree": 3, "disagree": 0}, "on_each_pair's_order": {"agree": 3, "disagree": 0}, "mean_difference": -0.0367, "mean_absolute_difference_as_percent_of_the_mean_size": 0.7, "mean_absolute_difference_in_changes_between_members_as_percent_of_their_mean_size": 16.5}, "B2GP-PLYP-D3(BJ) against ωB97M-V": {"on_each_member's_sign": {"agree": 3, "disagree": 0}, "on_each_pair's_order": {"agree": 3, "disagree": 0}, "mean_difference": -0.0667, "mean_absolute_difference_as_percent_of_the_mean_size": 0.6, "mean_absolute_difference_in_changes_between_members_as_percent_of_their_mean_size": 2.4}, "CCSD(T) against ωB97M-V": {"on_each_member's_sign": {"agree": 3, "disagree": 0}, "on_each_pair's_order": {"agree": 3, "disagree": 0}, "mean_difference": 0.05, "mean_absolute_difference_as_percent_of_the_mean_size": 0.4, "mean_absolute_difference_in_changes_between_members_as_percent_of_their_mean_size": 3.9}}}, {"quantity": "the threshold at 0 K of dissociative attachment, with the electron on what remains, in eV", "methods_and_checks": ["A threshold is the least energy that an electron has to bring for the parts at rest, with no barrier or resonance calculated, and a negative one means that the step gives out energy. Single points in PySCF, in a triple-zeta basis with diffuse functions (quadruple zeta for CCSD(T)), on ωB97X-D3(BJ) structures, with a shared spin–orbit shift and, unless the value is vertical, zero-point energy. A member may never have been made. Each ion has the lowest form that any start reached. Other isomers weren't searched for, and may lie lower. Thresholds of attachment aren't checked against measurements."], "members": [{"member": "e⁻ + BH2(SMe) → BH(SMe)⁻ + H (X = H)", "ωB97M-V": 3.74, "PBE0-D3(BJ)": 3.68, "r²SCAN-D4": 3.68, "B2GP-PLYP-D3(BJ)": 3.77, "CCSD(T)": 3.67}, {"member": "e⁻ + BMe2(SMe) → BMe(SMe)⁻ + CH3 (X = Me)", "ωB97M-V": 3.88, "PBE0-D3(BJ)": 3.87, "r²SCAN-D4": 3.69, "B2GP-PLYP-D3(BJ)": 3.84, "CCSD(T)": 3.75}, {"member": "e⁻ + BCl2(SMe) → BCl(SMe)⁻ + Cl (X = Cl)", "ωB97M-V": 3.99, "PBE0-D3(BJ)": 4.07, "r²SCAN-D4": 4.07, "B2GP-PLYP-D3(BJ)": 4.02, "CCSD(T)": 3.87}], "agreement": {"margin": 0.05, "all methods": {"on_each_member's_sign": {"agree": 3, "disagree": 0}, "on_each_pair's_order": {"agree": 2, "disagree": 0, "too_close_to_tell": 1}}, "PBE0-D3(BJ) against ωB97M-V": {"on_each_member's_sign": {"agree": 3, "disagree": 0}, "on_each_pair's_order": {"agree": 3, "disagree": 0}, "mean_difference": 0.00333, "mean_absolute_difference_as_percent_of_the_mean_size": 1.3, "mean_absolute_difference_in_changes_between_members_as_percent_of_their_mean_size": 56.0}, "r²SCAN-D4 against ωB97M-V": {"on_each_member's_sign": {"agree": 3, "disagree": 0}, "on_each_pair's_order": {"agree": 2, "disagree": 0, "too_close_to_tell": 1}, "mean_difference": -0.0567, "mean_absolute_difference_as_percent_of_the_mean_size": 2.8, "mean_absolute_difference_in_changes_between_members_as_percent_of_their_mean_size": 108.0}, "B2GP-PLYP-D3(BJ) against ωB97M-V": {"on_each_member's_sign": {"agree": 3, "disagree": 0}, "on_each_pair's_order": {"agree": 3, "disagree": 0}, "mean_difference": 0.00667, "mean_absolute_difference_as_percent_of_the_mean_size": 0.9, "mean_absolute_difference_in_changes_between_members_as_percent_of_their_mean_size": 28.0}, "CCSD(T) against ωB97M-V": {"on_each_member's_sign": {"agree": 3, "disagree": 0}, "on_each_pair's_order": {"agree": 3, "disagree": 0}, "mean_difference": -0.107, "mean_absolute_difference_as_percent_of_the_mean_size": 2.8, "mean_absolute_difference_in_changes_between_members_as_percent_of_their_mean_size": 24.0}}}]}